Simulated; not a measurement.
{"material": "amorphous Ti₀.₉B₀.₁O₁.₁₉N₀.₅₁ on 4H-SiC", "family": "amorphous insulators on GaN and silicon carbide", "design": {"channel": "4H-SiC", "host": "Ti", "guest": "B", "share": 0.1, "nitrogen": 0.3}, "what": "one cell of amorphous Ti₀.₉B₀.₁O₁.₁₉N₀.₅₁", "formula": "Ti36B4N20O48", "method": "Quenched from the melt with the learned potential PET-MAD, which also gave the vibrations, and relaxed with its cell in r²SCAN (our DFT code). The gap with vibrations is from one snapshot, so its difference from the gap at rest is noisy. A gap is at Γ. It passes over one filled level for every 20 anions, and up to as many empty ones that are spread over fewer than ten atoms. The number of empty levels that are passed over is 0 in r²SCAN, 0 in HSE06, and in dielectric-dependent PBE0 0 at rest and 2 in the snapshot. So those four gaps may not all end on the same level. With no empty level passed over in each, and the same filled ones, the gaps would be 2.58, 3.58, 3.75 and 3.26 eV. Our DFT code is version 0.2.0, and VASP is version 6.6.1, in our patched build r10. PET-MAD gives forces in two ways, as the gradient of its energy and by a quicker direct prediction, which needn't agree with it. This cell was quenched with the gradient, and the glasses in the method's own check against measurements with the direct forces. The optical permittivity is from r²SCAN in VASP.", "check_against_measurements": {"summary": "Barriers for holes were compared with 18 photoemission values from three groups, mostly of simple oxides on GaN. A change of insulator within one group's values was 0.63 eV off, against 1.03 eV for predicting no change, but among the metal oxides alone it was hardly better than predicting no change. Barriers for electrons failed the same check (1.6 eV off, no better than no change), and oxynitrides, the interface's own dipole and the other properties are unchecked.", "properties": {"barrier for holes": {"bar": "missed, with an error in a change of 0.63 eV, where 0.5 was allowed and predicting no change gives 1.03", "least_change_taken_as_resolved": "0.65 eV"}}, "failed": {"barrier for electrons": "an error in a change of 1.63 eV, against a bar of 0.50 and 1.60 for predicting no change"}}, "known_limit": "Against 12 measured cases on GaN and SiC, ten of this method's conduction edges were within about 0.8 eV, as often high as low. MgO's was about 3 eV too low, and that of an oxide of Al and Ti 1.5 eV too high. So a change in the barrier for electrons between insulators was no better than predicting none.", "caveats": ["By our own rule, a cell is partly crystallised if its cations' strongest Bragg peak is over half a perfect crystal's. Glassy ones have 0.15 to 0.4 of it, and some lie between.", "The hybrid's gaps of these glasses can miss those of real films by about 2 eV either way. Silica's is 9.9 eV against a measured 8.9 (Afanas'ev and Stesmans, 2000), and MgO's barriers on GaN are 2.3 eV for holes and 0.1 for electrons, against a measured 1.2 and 2.8 (Supardan and colleagues, 2019)."], "quench_ps": 14.7, "partly_crystallised": false, "density_g_cm3": 3.329, "optical_permittivity_zz": 5.53, "gap_ev": {"r2scan": 2.581, "hse06": 3.578, "dielectric_dependent_pbe0": 3.748, "dielectric_dependent_pbe0_with_vibrations": 3.508}, "cations": {"B": {"anions_around": 2.75, "median_bond_angstrom": 1.389}, "Ti": {"anions_around": 5.111, "median_bond_angstrom": 1.946}}, "largest_force_left_ev_angstrom": 0.061, "structure_from_learned_potential": {"lattice_angstrom": [[11.229, 0.0, 0.0], [0.0, 11.229, 0.0], [0.0, 0.0, 11.229]], "sites_fractional": [["Ti", 0.8202, 0.7599, 0.4157], ["O", 0.0265, 0.7921, 0.0441], ["O", 0.5877, 0.7904, 0.0352], ["Ti", 0.1713, 0.3308, 0.3833], ["Ti", 0.4601, 0.0526, 0.406], ["O", 0.7799, 0.2206, 0.5634], ["N", 0.5366, 0.2748, 0.9112], ["Ti", 0.0042, 0.0696, 0.3416], ["O", 0.1256, 0.9612, 0.3465], ["O", 0.2589, 0.8343, 0.1504], ["N", 0.5157, 0.1302, 0.2672], ["O", 0.274, 0.7693, 0.4759], ["O", 0.8325, 0.8733, 0.5308], ["N", 0.4836, 0.9893, 0.0885], ["Ti", 0.2299, 0.8437, 0.3289], ["B", 0.0484, 0.0965, 0.0625], ["Ti", 0.5289, 0.6604, 0.3575], ["O", 0.432, 0.4982, 0.9047], ["Ti", 0.4211, 0.3472, 0.0122], ["Ti", 0.3332, 0.6466, 0.5465], ["O", 0.701, 0.1344, 0.0771], ["Ti", 0.1759, 0.0445, 0.8377], ["Ti", 0.965, 0.9143, 0.6361], ["Ti", 0.1387, 0.7041, 0.1241], ["O", 0.2508, 0.5809, 0.0535], ["O", 0.1354, 0.6398, 0.8597], ["O", 0.7866, 0.2334, 0.8255], ["Ti", 0.8236, 0.3112, 0.6908], ["N", 0.6255, 0.8134, 0.7049], ["O", 0.3545, 0.3291, 0.4201], ["N", 0.1289, 0.7074, 0.2896], ["N", 0.0791, 0.4579, 0.4245], ["Ti", 0.166, 0.4452, 0.0911], ["Ti", 0.6086, 0.6479, 0.6641], ["N", 0.6091, 0.0168, 0.8848], ["Ti", 0.4211, 0.8268, 0.1036], ["N", 0.6998, 0.4364, 0.6877], ["N", 0.9732, 0.068, 0.5189], ["N", 0.5032, 0.7132, 0.5285], ["Ti", 0.7167, 0.9277, 0.7945], ["B", 0.8001, 0.9535, 0.2771], ["N", 0.1058, 0.1267, 0.964], ["B", 0.4628, 0.1002, 0.1545], ["Ti", 0.0816, 0.4441, 0.604], ["Ti", 0.8032, 0.0667, 0.5213], ["Ti", 0.3514, 0.8553, 0.8023], ["O", 0.4034, 0.9172, 0.6576], ["Ti", 0.4048, 0.4313, 0.3116], ["N", 0.8141, 0.0671, 0.3406], ["N", 0.0439, 0.5483, 0.1462], ["Ti", 0.1295, 0.3129, 0.8509], ["Ti", 0.5337, 0.8722, 0.5816], ["Ti", 0.2965, 0.6089, 0.8824], ["O", 0.8712, 0.612, 0.9543], ["Ti", 0.5356, 0.4187, 0.7543], ["O", 0.35, 0.0181, 0.8726], ["O", 0.0345, 0.3888, 0.9843], ["O", 0.4731, 0.5345, 0.6618], ["O", 0.2577, 0.3445, 0.9784], ["O", 0.3154, 0.6952, 0.7265], ["N", 0.3877, 0.741, 0.9456], ["O", 0.6734, 0.7299, 0.357], ["O", 0.3664, 0.5677, 0.4], ["O", 0.5671, 0.5031, 0.3231], ["N", 0.2172, 0.1806, 0.7418], ["O", 0.6072, 0.5589, 0.0836], ["N", 0.1931, 0.8719, 0.8036], ["O", 0.994, 0.068, 0.1571], ["O", 0.9018, 0.4687, 0.6199], ["O", 0.3588, 0.1176, 0.5188], ["Ti", 0.1313, 0.7339, 0.7217], ["N", 0.9992, 0.2927, 0.7253], ["O", 0.92, 0.6405, 0.419], ["Ti", 0.0683, 0.1713, 0.6397], ["Ti", 0.4752, 0.0948, 0.9382], ["O", 0.4038, 0.1798, 0.0798], ["O", 0.0747, 0.2113, 0.3281], ["O", 0.2414, 0.4025, 0.2352], ["O", 0.0403, 0.0298, 0.7369], ["O", 0.7057, 0.9478, 0.2024], ["O", 0.829, 0.5223, 0.2086], ["O", 0.7529, 0.6225, 0.5836], ["O", 0.1621, 0.5912, 0.6053], ["O", 0.467, 0.3907, 0.1567], ["O", 0.8035, 0.0139, 0.6893], ["O", 0.0803, 0.8263, 0.5838], ["Ti", 0.9031, 0.4868, 0.0492], ["Ti", 0.9184, 0.7658, 0.9272], ["O", 0.8769, 0.862, 0.2961], ["N", 0.7643, 0.3839, 0.0392], ["O", 0.6247, 0.6093, 0.8288], ["N", 0.1641, 0.2932, 0.5511], ["Ti", 0.3197, 0.2414, 0.6079], ["O", 0.5964, 0.0018, 0.4898], ["Ti", 0.7024, 0.2547, 0.9595], ["Ti", 0.6894, 0.4507, 0.185], ["Ti", 0.6867, 0.1485, 0.2421], ["B", 0.7868, 0.5132, 0.627], ["N", 0.7918, 0.8762, 0.939], ["O", 0.9626, 0.7886, 0.7671], ["O", 0.1885, 0.4276, 0.762], ["O", 0.7046, 0.3014, 0.2659], ["Ti", 0.6635, 0.9378, 0.0384], ["O", 0.3814, 0.9316, 0.3469], ["O", 0.458, 0.729, 0.228], ["Ti", 0.5494, 0.6398, 0.965], ["Ti", 0.0258, 0.5761, 0.3177], ["O", 0.4532, 0.3038, 0.6791]]}, "structure_after_r2scan": {"lattice_angstrom": [[11.063, -0.303, -0.05], [-0.303, 11.385, 0.04], [-0.05, 0.04, 11.156]], "sites_fractional": [["Ti", 0.8284, 0.7738, 0.4047], ["O", 0.027, 0.7908, 0.0382], ["O", 0.5877, 0.7874, 0.0424], ["Ti", 0.1654, 0.3327, 0.3742], ["Ti", 0.4607, 0.0487, 0.4116], ["O", 0.7831, 0.2204, 0.5678], ["N", 0.5364, 0.2716, 0.9101], ["Ti", 0.01, 0.0591, 0.3411], ["O", 0.1349, 0.9603, 0.3446], ["O", 0.2593, 0.8248, 0.1522], ["N", 0.5177, 0.1215, 0.2695], ["O", 0.2625, 0.7539, 0.4694], ["O", 0.825, 0.8719, 0.5307], ["N", 0.4819, 0.9815, 0.0869], ["Ti", 0.2239, 0.8353, 0.3256], ["B", 0.0525, 0.097, 0.0546], ["Ti", 0.5291, 0.6642, 0.3584], ["O", 0.4435, 0.487, 0.9188], ["Ti", 0.4257, 0.3392, 0.0212], ["Ti", 0.328, 0.6413, 0.5444], ["O", 0.6968, 0.1432, 0.083], ["Ti", 0.1819, 0.0503, 0.8287], ["Ti", 0.963, 0.9197, 0.6294], ["Ti", 0.1342, 0.7002, 0.1173], ["O", 0.2501, 0.5787, 0.0428], ["O", 0.1257, 0.642, 0.8553], ["O", 0.8005, 0.2268, 0.8378], ["Ti", 0.8252, 0.308, 0.7003], ["N", 0.6192, 0.8188, 0.7107], ["O", 0.3574, 0.3248, 0.4218], ["N", 0.1074, 0.7082, 0.2815], ["N", 0.054, 0.4482, 0.4052], ["Ti", 0.1685, 0.4445, 0.0901], ["Ti", 0.5989, 0.6524, 0.6738], ["N", 0.6156, 0.0187, 0.8869], ["Ti", 0.4221, 0.8171, 0.096], ["N", 0.6975, 0.4219, 0.7126], ["N", 0.976, 0.0674, 0.5139], ["N", 0.4999, 0.714, 0.5286], ["Ti", 0.7194, 0.9323, 0.7969], ["B", 0.8059, 0.9697, 0.2756], ["N", 0.1111, 0.1297, 0.9544], ["B", 0.4652, 0.0892, 0.1551], ["Ti", 0.0605, 0.4449, 0.5778], ["Ti", 0.7975, 0.0719, 0.5208], ["Ti", 0.3562, 0.8541, 0.8003], ["O", 0.4024, 0.9119, 0.6496], ["Ti", 0.4112, 0.4297, 0.3145], ["N", 0.812, 0.0799, 0.3392], ["N", 0.0462, 0.5399, 0.1414], ["Ti", 0.1395, 0.3134, 0.8565], ["Ti", 0.5362, 0.8715, 0.5793], ["Ti", 0.277, 0.5951, 0.8639], ["O", 0.871, 0.6068, 0.9464], ["Ti", 0.5318, 0.4121, 0.7692], ["O", 0.3567, 0.0219, 0.857], ["O", 0.0352, 0.3876, 0.9776], ["O", 0.4692, 0.5353, 0.6789], ["O", 0.2593, 0.3308, 0.9983], ["O", 0.3045, 0.6999, 0.7204], ["N", 0.3907, 0.7379, 0.9377], ["O", 0.6766, 0.7436, 0.354], ["O", 0.3667, 0.5594, 0.4049], ["O", 0.572, 0.5113, 0.329], ["N", 0.218, 0.1928, 0.7374], ["O", 0.6151, 0.5675, 0.0926], ["N", 0.1932, 0.8747, 0.8015], ["O", 0.9966, 0.0674, 0.1487], ["O", 0.8892, 0.4667, 0.6228], ["O", 0.3553, 0.1172, 0.5177], ["Ti", 0.1249, 0.7468, 0.7182], ["N", 0.0063, 0.3031, 0.7215], ["O", 0.9083, 0.6449, 0.4208], ["Ti", 0.0687, 0.1819, 0.6369], ["Ti", 0.4811, 0.0926, 0.9373], ["O", 0.4096, 0.1695, 0.0815], ["O", 0.0853, 0.2044, 0.3184], ["O", 0.2501, 0.4098, 0.2365], ["O", 0.0437, 0.0345, 0.7302], ["O", 0.7177, 0.9437, 0.1964], ["O", 0.8367, 0.5308, 0.2127], ["O", 0.7375, 0.61, 0.6006], ["O", 0.1559, 0.5739, 0.6017], ["O", 0.4843, 0.3822, 0.1654], ["O", 0.8092, 0.0161, 0.6858], ["O", 0.0732, 0.8262, 0.5784], ["Ti", 0.9063, 0.4859, 0.0411], ["Ti", 0.9125, 0.7646, 0.9241], ["O", 0.8959, 0.8932, 0.3013], ["N", 0.7604, 0.388, 0.0445], ["O", 0.6313, 0.6193, 0.8375], ["N", 0.1623, 0.3064, 0.5435], ["Ti", 0.3247, 0.2486, 0.591], ["O", 0.6036, 0.0092, 0.4958], ["Ti", 0.7046, 0.2576, 0.9619], ["Ti", 0.6882, 0.4578, 0.1898], ["Ti", 0.6877, 0.1646, 0.2468], ["B", 0.7739, 0.5051, 0.6434], ["N", 0.7907, 0.8737, 0.9383], ["O", 0.9582, 0.7954, 0.766], ["O", 0.2231, 0.4419, 0.8034], ["O", 0.7029, 0.314, 0.28], ["Ti", 0.6631, 0.9335, 0.0412], ["O", 0.3866, 0.9202, 0.3603], ["O", 0.4516, 0.72, 0.2281], ["Ti", 0.5444, 0.6335, 0.9679], ["Ti", 0.996, 0.5713, 0.308], ["O", 0.4562, 0.3036, 0.674]]}, "run_times": ["r²SCAN and HSE06 on the channel's crystal in our DFT code (8 atoms): 8 s on 16 vCPUs (Intel Xeon).", "melt and quench of the insulator on the channel with PET-MAD, 10 runs (286 atoms): 912 to 1,858 s each on 16 vCPUs (AMD EPYC, Intel Xeon).", "r²SCAN relaxation of the stack in our DFT code, 10 runs (382 atoms): 251 to 550 s each on 16 vCPUs (AMD EPYC, Intel Xeon).", "melt, quench and vibrations of the glass with PET-MAD, on its energy's gradient, 6 runs (108 atoms): 3,358 to 4,838 s each on 4 vCPUs (AMD EPYC).", "r²SCAN relaxation of the glass in our DFT code, 6 runs (108 atoms): 186 to 357 s each on 16 vCPUs (AMD EPYC, Intel Xeon).", "levels of the glass in our DFT code, once with HSE06 and twice with dielectric-dependent PBE0, 6 runs (108 atoms): 272 to 725 s each on 16 vCPUs (AMD EPYC, Intel Xeon)."]}